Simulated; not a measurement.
{"formula": "MnPd5Pt6", "space_group": "Immm", "property": "orbital make-up of the electronic states", "method": {"name": "r²SCAN, with Löwdin's projections of the states", "program": "our DFT code", "known_error": "In our tests on 61 crystals, our DFT code and VASP agreed within 0.05 eV on a centre and 1 point on a share nine times in ten, but another choice of orbitals often changes a share by 10 to 60% of itself, and typically moves a centre by 0.1 eV, or by 0.3 for an early metal's d and 0.7 for a metal's p."}, "notes": ["Our DFT code projects the states on free atoms' orbitals, made orthogonal by Löwdin's method, and our own script averages over energy, so counts and shares are approximate.", "A shell's centre is the mean energy of the middle 80% of its filled states, over all its element's atoms, and its marks are the means around their 10% and 90% points. Its count includes its share of the bonds, so a formally empty shell has one too.", "Energies are from the Fermi level, and states are counted down to −12 eV. A shell may have gaps between its marks, so its centre is a mean and needn't be a level. Weight in a distant band can pull a mark far out, and the centre too.", "Densities of states are of both spins, and are converged to about 5%, except beside narrow peaks and in dips. Those at the Fermi level are averaged over about 0.1 eV, so beside a steep edge they take in its tail.", "The rest of the states lies in shells that aren't named, such as most elements' outer s, or in no orbital, as between the atoms. Most metals' empty p shells aren't projected on, so their neighbours' counts and shares take in part of that weight.", "These states are calculated without spin–orbit coupling, which would split Pt 5d.", "The remaining notes are on the crystal's structure and ground state.", "r²SCAN can give a metal moments that are too large, or that the real one lacks, and can choose the wrong order."], "values": {"filled_shells": {"Mn 3d": {"electrons_per_atom": 5.4, "centre_eV": -2.82, "lower_mark_eV": -5.1, "upper_mark_eV": -0.9}, "Pd 4d": {"electrons_per_atom": 9.3, "centre_eV": -2.81, "lower_mark_eV": -5.3, "upper_mark_eV": -0.6}, "Pt 5d": {"electrons_per_atom": 9.0, "centre_eV": -3.15, "lower_mark_eV": -5.5, "upper_mark_eV": -0.6}}, "states_at_the_fermi_level_per_eV_per_atom": 1.44, "mean_states_per_eV_per_atom_in_ranges_from_the_fermi_level": {"−1.5 to 0 eV": 1.43, "−0.3 to 0 eV": 1.53, "0 to 0.3 eV": 1.04, "0 to 1.5 eV": 0.48}, "shares_at_the_fermi_level_percent": {"Pt 5d": 53, "Pd 4d": 40, "Mn 3d": 2, "the rest": 6}, "states_at_the_fermi_level_per_eV_per_atom_of_its_element": {"Mn 3d": 0.29, "Pd 4d": 1.37, "Pt 5d": 1.52}}, "structure": {"cell": {"a": 3.898, "b": 7.896, "c": 11.718}, "sites": [["Mn", "2a", 0, 0, 0], ["Pd", "2d", 0.5, 0, 0.5], ["Pd", "4i", 0, 0, 0.335], ["Pd", "4j", 0.5, 0, 0.1638], ["Pt", "4h", 0, 0.2539, 0.5], ["Pt", "8l", 0, 0.248, 0.1659]], "relaxed_in": "r²SCAN", "starting_structure": "a calculated one from the Alexandria database"}, "ground_state": {"method": "r²SCAN", "program": "our DFT code", "energy_above_hull_meV_per_atom": 16, "magnetic_order": "antiferromagnetic"}, "notes_on_the_results": {"notes": ["Within 1.5 eV of the Fermi level the density of states, per eV and atom and averaged over about 0.1 eV, is highest (1.57) at the lower end of that range. Within 1.5 eV of the Fermi level it is lowest (0.24) at the upper end of that range."]}, "run_times": {"this_property": ["Our DFT code, r²SCAN single point with density of states (24 atoms, 135 k-points, 918-point k-mesh for the density of states, spin-polarised): 2.7 min on 16 vCPUs (AMD EPYC)."]}}